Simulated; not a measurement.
{"formula": "Ca2NiWO6", "space_group": "C2/m", "property": "electric field gradients and quadrupole couplings", "method": {"name": "r²SCAN+U (U = 2.4 eV on Ni and 3 eV on W)", "program": "our DFT code", "known_error": "In our tests on 74 crystals, none a known magnet or with a U, 83 quadrupole couplings lay typically 10% from the measured ones, but small ones can be far off, and in four salts with nearly degenerate d orbitals Fe's Mössbauer splittings were mostly 1.6 to 3 times too large."}, "notes": ["The gradients are for atoms at rest. Vzz is the tensor's principal value of largest size. A coupling is the size of eQVzz/h, for the isotope's tabulated quadrupole moment Q (Stone, IAEA, INDC(NDS)-0833, 2021). A site's number counts its element's sites in the structure's order.", "Spin–orbit coupling is left out, which can move the gradients at and beside W. In our tests it moved some heavy elements' by next to nothing, and Bi's in Bi₂Se₃ by over half.", "The gradient at Ni is less sure than the known error says. In our repeats of gradients over 0.3 × 10²¹ V/m² that passed our other checks, our DFT code's and VASP's sizes differed by over a quarter at 17 of 48 sites of Ni and 12 of 44 of Ir, against 4% of all others.", "We haven't compared a gradient at W with measurement, so the known error doesn't cover it.", "The gradients are those of the magnetic state, whose order, uneven filling of the orbitals or slight distortion can give a site a gradient or an asymmetry that the structure's symmetry forbids. Where it makes a site's atoms differ, the largest is given. An NQR line leaves out the hyperfine field of that order, which would split it.", "The remaining notes are on the crystal's structure and ground state.", "In our tests on oxides of divalent Mn or Ni, the gap in r²SCAN with a U was mostly too narrow, by up to 1.8 eV.", "r²SCAN+U can choose the wrong magnetic order, or give one to a crystal that really has none."], "caution": "Some of these results are doubtful; see the notes after them.", "values": {"sites": {"Ca": {"Vzz_1e21_V_per_m2": -2.69, "asymmetry": 0.46, "isotope": "43Ca", "quadrupole_coupling_size_MHz": 2.65, "highest_NQR_line_MHz": 0.556}, "Ni": {"Vzz_1e21_V_per_m2": 1.13, "asymmetry": 0.0, "isotope": "61Ni", "quadrupole_coupling_size_MHz": 4.42, "highest_NQR_line_MHz": 2.21}, "W": {"Vzz_1e21_V_per_m2": 4.44, "asymmetry": 0.99}, "O1": {"Vzz_1e21_V_per_m2": 2.81, "asymmetry": 0.61, "Vzz_axis": "towards a neighbouring Ni", "isotope": "17O", "quadrupole_coupling_size_MHz": 1.74, "highest_NQR_line_MHz": 0.492}, "O2": {"Vzz_1e21_V_per_m2": 2.93, "asymmetry": 0.27, "Vzz_axis": "towards a neighbouring Ni", "isotope": "17O", "quadrupole_coupling_size_MHz": 1.81, "highest_NQR_line_MHz": 0.536}}}, "structure": {"cell": {"a": 9.445, "b": 5.47, "c": 5.484, "beta": 125.32}, "sites": [["Ca", "4i", 0.2505, 0, 0.7336], ["Ni", "2a", 0, 0, 0], ["W", "2d", 0, 0.5, 0.5], ["O", "4i", 0.2615, 0, 0.1647], ["O", "8j", 0.0529, 0.256, 0.3132]], "relaxed_in": "r²SCAN+U (U = 2.4 eV on Ni and 3 eV on W)", "starting_structure": "a calculated one from the Alexandria database"}, "ground_state": {"method": "r²SCAN+U", "program": "our DFT code", "energy_above_hull_meV_per_atom": 21, "magnetic_order": "antiferromagnetic"}, "notes_on_the_results": {"notes": ["By Löwdin's projections, O1's p orbital along the axis of Vzz holds 1.64 electrons, and the two across it 1.69 each on average; O2's p orbital along the axis of Vzz holds 1.64 electrons, and the two across it 1.70 each on average. These counts move charge from anions to cations, so they compare only between sites with like neighbours, and to about 0.03 electron. In our tests an imbalance of under 0.2 electron followed the gradient poorly.", "Where the asymmetry is near 1, Vzz's sign and axis say little.", "The remaining notes are on the crystal's structure and ground state.", "The crystal lies 21 meV per atom above another structure of this formula, a measured one (COD 7222333) in space group P2_1/c."]}, "run_times": {"this_property": ["Our DFT code, r²SCAN+U single point with electric field gradients (20 atoms, 192 k-points, spin-polarised): 16 s on 16 vCPUs (AMD EPYC).", "Our DFT code, r²SCAN+U single point (20 atoms, 192 k-points, spin-polarised): 21 s on 16 vCPUs (AMD EPYC).", "Together these used 9.9 vCPU-minutes."]}}